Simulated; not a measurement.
{"formula": "GdFeO3", "space_group": "Pnma", "property": "relaxed structure and ground state", "method": {"name": "rev-vdW-DF2", "program": "VASP 6.6.1", "in_general": "The crystal is relaxed with density functional theory in VASP, a plane-wave PAW code, using rev-vdW-DF2, a nonlocal van der Waals functional, with spin. DFT starts from a learned potential's guess (PET-MAD or PET-OMat) where that lies near the starting structure, and from the starting structure too where the guess goes far. A few collinear magnetic orders are tried wherever a moment survives, and the relaxation keeps the starting symmetry unless such an order lowers it. All this is at 0 K, for perfectly ordered crystals, without zero-point energy, spin–orbit coupling or a Hubbard U. VASP gives the energies, forces and stresses, and our own optimiser moves the atoms and the cell, with the stress corrected for the finite cutoff.", "caveats": ["This functional's exchange is a GGA's, which makes a magnetic insulator's gap far too narrow, or closes it. In our test rev-vdW-DF2 gave NiCl₂ 1.0 eV, where HSE06 gave 4.2."]}, "notes": ["This functional's exchange is a GGA's, which makes a magnetic insulator's gap far too narrow, or closes it. In our test rev-vdW-DF2 gave NiCl₂ 1.0 eV, where HSE06 gave 4.2."], "values": {"volume_Å3_per_atom": 11.46, "density_g_per_cm3": 7.57, "formation_energy_eV_per_atom": -2.568, "band_gap_eV": 0.51, "least_direct_gap_eV": 0.51, "magnetic_order": "antiferromagnetic", "net_spin_moment_μB_per_formula_unit": 0.0, "largest_atomic_spin_moment_μB": 6.79}, "structure": {"cell": {"a": 5.652, "b": 7.629, "c": 5.315}, "sites": [["Gd", "4c", 0.0688, 0.25, 0.4818], ["Fe", "4a", 0, 0, 0], ["O", "4c", 0.4659, 0.25, 0.6043], ["O", "8d", 0.1964, 0.5536, 0.6947]], "relaxed_in": "rev-vdW-DF2", "starting_structure": "a measured one from the Crystallography Open Database", "before_relaxation": {"space_group": "Pnma", "cell": {"a": 5.609, "b": 7.669, "c": 5.349}, "sites": [["Gd", "4c", 0.0629, 0.25, 0.4846], ["Fe", "4a", 0, 0, 0], ["O", "4c", 0.4569, 0.25, 0.6116], ["O", "8d", 0.1979, 0.5521, 0.696]]}}, "measured": ["Measured at an unlisted temperature: a = 5.609 Å, b = 7.669 Å and c = 5.349 Å (Blasco et al., Journal of Solid State Chemistry 179, 898, 2006; COD 1528359). The relaxed volume is 0.4% smaller. In the measured cell, the relaxed fractional coordinates put every atom within 0.07 Å of its measured place."], "notes_on_the_results": {"notes": ["Relaxed GdFeO₃: space group Pnma, 20 atoms in the primitive cell, 11.46 Å³ per atom, 7.57 g/cm³", "Neighbours: Gd has 8 O at 2.28 to 2.68 Å [1 more O at 3.17 Å]. Fe has 6 O (2 at 2.00, 2 at 2.01 and 2 at 2.05 Å) [FeO₆ octahedron]. O1 has 2 Fe at 2.00 Å (146° apart) and 2 Gd at 2.28 and 2.34 Å. O2 has 2 Fe at 2.01 and 2.05 Å (146° apart) and 3 Gd (1 at 2.32, 1 at 2.52 and 1 at 2.68 Å). The shortest Gd–Fe distance is 3.10 Å, Gd–Gd 3.75 Å and Fe–Fe 3.81 Å.", "Formation energy: −2.568 eV per atom, from hcp Gd (space group P6_3/mmc, antiferromagnetic in rev-vdW-DF2, unlike the real metal), ferromagnetic bcc Fe (space group Im-3m) and O₂ molecules.", "Magnetism: undecided, since the lowest states are too close to rank with confidence. One has a net moment of 3.5 μB per formula unit, and the results here are for another, which is antiferromagnetic, with no net moment. Fe spins are opposed in all of the Fe–Fe pairs at 3.81 Å and in all at 3.88 Å. Gd spins are opposed in all of the Gd–Gd pairs at 3.75 Å and in all at 3.90 Å. The spins form (011) layers 1.0 to 1.2 Å apart, two up and two down. The pairs of Fe spins that O bridges at over 140° are Fe–O–Fe at 3.81 Å (146°) and 3.88 Å (146°), all opposed. The moments within atomic spheres, whose radii are about 0.4 of each atom's shortest bond and so grow with it, are Gd ±6.79, Fe ±3.50 μB.", "This is the lowest state found from 51 collinear starts. On one structure close to the final one, rougher runs with fewer k-points give the states these energies in meV per Gd or Fe atom, by the share of pairs that are opposed: this order (all of Fe–Fe at 3.82 Å, all at 3.88 Å, all of Gd–Gd at 3.75 Å, all at 3.90 Å and half of Fe–Gd at 3.10 Å), −97; all of Fe–Fe at 3.82 Å, all at 3.88 Å, all of Gd–Gd at 3.75 Å, none at 3.90 Å and half of Fe–Gd at 3.10 Å, −96; all of Fe–Fe at 3.82 Å, all at 3.88 Å, none of Gd–Gd at 3.75 Å, all at 3.90 Å and half of Fe–Gd at 3.10 Å, −96; Fe opposed to Gd (none of Fe–Fe at 3.82 Å, none at 3.88 Å, none of Gd–Gd at 3.75 Å, none at 3.90 Å and all of Fe–Gd at 3.10 Å), −9.5; parallel, 0. With each relaxed and with the full k-points, this state lies 61 meV per Gd or Fe atom below parallel spins. The list leaves out further states, from −52 up. In the list, the states at −9.5 and 0 are metals.", "Band gap (rev-vdW-DF2): 0.51 eV, direct, at the zone-boundary point k = (0, 0.5, 0.5). Here k is in the reciprocal axes of the conventional cell."]}, "run_times": {"this_calculation": ["VASP, rev-vdW-DF2 single point, 64 runs (spin-polarised): from 2.8 min (20 atoms, 24 k-points, light settings) to 2.0 h (40 atoms, 32 k-points, light settings) on 32 vCPUs, summing to 25 h.", "The learned potential PET-OMat, finite-difference Hessian to precondition DFT's relaxation, 14 runs: from 9 s (20 atoms) to 18 s (40 atoms) on 4 vCPUs, summing to 3.0 min.", "VASP, rev-vdW-DF2 relaxation, 14 runs (spin-polarised): from 8.9 min (20 atoms, 54 k-points, 4 steps) to 8.4 h (40 atoms, 48 k-points, 8 steps) on 32 vCPUs, summing to 27 h.", "VASP, rev-vdW-DF2 single point with band energies (20 atoms, 96 k-points, bands at 181 k-points, spin-polarised): 41 min on 32 vCPUs (AMD EPYC).", "Together these used 1713 vCPU-hours."]}}